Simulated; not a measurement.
{"formula": "Ca2ScPd2", "space_group": "P4/mbm", "property": "optical response and colour of a metal", "method": {"name": "r²SCAN", "program": "dft", "known_error": "In our tests on 21 metals, its reflectance near 633 nm missed the measured one by 4 percentage points in the median, but by 19 to 28 in copper, TiN and AuAl₂, and in an earlier test by 38 in VN."}, "notes": ["The spectrum is that of independent particles, without local fields or spin–orbit coupling. The free electrons' damping isn't calculated, but taken as 0.1 eV. The transitions between bands are smeared by 0.1 eV, and their lifetimes, which would smooth peaks and dips, are left out.", "A reflectance is a flat surface's at normal incidence, and the colour is that of its mirror reflection in daylight. They and ε are means over polarisations. The film is free-standing and has that mean ε, and the sunlight is AM1.5G. The sphere is far smaller than the wavelength, and a value for a range is a mean over photon energy.", "The lowest plasmon is taken as the first energy at which ε₁ rises through zero with an ε₂ under 2, or under 5 if that zero is sharp. The strongest peak of energy loss can lie far higher. Over 8 eV ε₁ often grazes zero, so the plasmon can be many eV wide, and another zero could have counted. Its energy hasn't been tested against measurement."], "structure": {"cell": {"a": 7.224, "c": 4.45}, "sites": [["Ca", "4g", 0.1681, 0.6681, 0], ["Sc", "2b", 0, 0, 0.5], ["Pd", "4h", 0.3652, 0.8652, 0.5]], "relaxed_in": "r²SCAN", "starting_structure": "a calculated one from the Alexandria database"}, "values": {"unscreened_plasma_energy_of_free_electrons_eV": 2.86, "least_unscreened_plasma_energy_over_polarisations_eV": 2.73, "polarisation_of_plasmon_and_onset": "along c", "lowest_plasmon_eV": 10.05, "interband_onset_eV": null, "reflectance_percent": {"450 nm": 47, "550 nm": 49, "633 nm": 56, "650 nm": 57}, "permittivity_at_633_nm": {"ε1": -5.3, "ε2": 13}, "interband_ε2": {"0.5 eV": 63, "0.75 eV": 37, "1 eV": 41, "1.25 eV": 26, "1.5 eV": 18, "2 eV": 12, "3 eV": 9.1, "5 eV": 4.3}, "plasmonic_quality_−ε1/ε2_at_633_nm": 0.4, "colour_CIELAB": {"L*": 76, "a*": 2, "b*": 3, "C*": 4}, "sunlight_absorbed_by_an_opaque_piece_percent": 43, "daylight_through_a_10_nm_film_percent": 35, "width_of_hyperbolic_range_eV": 0.0, "absorption_of_a_small_sphere_in_water_um2_per_um3": {"400 to 700 nm": 24, "700 to 1350 nm": 6.5}, "mean_interband_ε2_from_800_to_2500_nm": 35}, "ground_state": {"method": "r²SCAN", "program": "dft", "energy_above_hull_meV_per_atom": 102, "magnetic_order": "none"}, "notes_on_the_results": {"notes": ["The free electrons' plasma energy is 2.86 eV (2.7 across c and 3.1 along c). The plasmon is given for light polarised along c, where the crystal conducts best. That polarisation's ε₁ first rises through zero at 3.90 eV, but with an ε₂ of 4.8 that is too damped to count as a plasmon. With such a loss a zero counts only if its width is under a fifth of its energy, and this one's width is 1.38 eV. The lowest zero that is sharp, or has little loss, is the plasmon at 10.05 eV.", "For light polarised along c, the ε₂ of the transitions between bands is already over 1 at 0.3 eV, the lowest energy that is looked at, so no onset is given. A clear window, in which it stays under 1 just above the plasmon, is looked for only where the plasmon lies under 5 eV.", "At 633 nm, depending on the polarisation, it reflects 58% across c and 53% along c, a contrast of 5 points.", "The absorption of a small sphere of it in water has no strong, clear peak between 0.5 and 5 eV, but rises to 123 μm² per μm³ by 5 eV. The sphere's plasmon needs ε₁ near −3.5 and a small ε₂.", "From 3.90 eV to 4.43 eV, ε₁ is negative for one polarisation and positive for another, and that is the widest of several such stretches. But to count as hyperbolic it has to be larger in size than ε₂ in both, and no such range is 0.05 eV wide. Within that stretch it comes nearest at 4.08 eV, where ε is −5.3 + 8.4i across c and 0.84 + 5.4i along c."]}, "run_times": {"this_property": ["r²SCAN single point with independent-particle optics (10 atoms, 250 k-points, 185 bands, k·p interpolation between the k-points): 98 s on 4 vCPUs (AMD EPYC)."]}}